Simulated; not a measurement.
{"formula": "YbZnSn", "space_group": "P6_3mc", "property": "optical response and colour of a metal", "method": {"name": "r²SCAN", "program": "dft", "known_error": "In our tests on 21 metals, its reflectance near 633 nm missed the measured one by 4 percentage points in the median, but by 19 to 28 in copper, TiN and AuAl₂, and in an earlier test by 38 in VN."}, "notes": ["The spectrum is that of independent particles, without local fields or spin–orbit coupling. The free electrons' damping isn't calculated, but taken as 0.1 eV. The transitions between bands are smeared by 0.1 eV, and their lifetimes, which would smooth peaks and dips, are left out.", "A reflectance is a flat surface's at normal incidence, and the colour is that of its mirror reflection in daylight. They and ε are means over polarisations. The film is free-standing and has that mean ε, and the sunlight is AM1.5G. The sphere is far smaller than the wavelength, and a value for a range is a mean over photon energy. The dip is the lowest clear local minimum from 390 to 750 nm, and its place is only rough.", "Correlation, which makes the electrons of a narrow f band heavier, is left out, so the real plasma energies are probably lower. r²SCAN misplaces the f levels of Yb, so the transitions from or to them are unreliable.", "The lowest plasmon is taken as the first energy at which ε₁ rises through zero with an ε₂ under 2, or under 5 if that zero is sharp. The strongest peak of energy loss can lie far higher. Over 8 eV ε₁ often grazes zero, so the plasmon can be many eV wide, and another zero could have counted. Its energy hasn't been tested against measurement.", "The remaining notes are on the crystal's structure and ground state.", "r²SCAN binds trivalent Yb too weakly, by about 0.6 eV for each Yb atom beyond its usual error, and divalent YbCl₂ by 0.4, in our tests against measurement. It also puts Yb's filled 4f levels too high, which narrows the gap of a compound of divalent Yb or closes it."], "caution": "The crystal's structure or ground state is in some doubt; see the notes after the results.", "values": {"unscreened_plasma_energy_of_free_electrons_eV": 2.34, "least_unscreened_plasma_energy_over_polarisations_eV": 1.56, "polarisation_of_plasmon_and_onset": "across c", "lowest_plasmon_eV": 13.52, "interband_onset_eV": null, "reflectance_percent": {"450 nm": 62, "550 nm": 60, "633 nm": 48, "650 nm": 47}, "permittivity_at_633_nm": {"ε1": 23, "ε2": 16}, "dip_in_reflectance": {"wavelength_nm": 740, "reflectance_percent": 42}, "interband_ε2": {"0.5 eV": 31, "0.75 eV": 23, "1 eV": 22, "1.25 eV": 16, "1.5 eV": 16, "2 eV": 18, "3 eV": 16, "5 eV": 6.2}, "colour_CIELAB": {"L*": 81, "a*": -7, "b*": -3, "C*": 8}, "sunlight_absorbed_by_an_opaque_piece_percent": 48, "daylight_through_a_10_nm_film_percent": 12, "width_of_hyperbolic_range_eV": 0.0, "absorption_of_a_small_sphere_in_water_um2_per_um3": {"400 to 700 nm": 9.3, "700 to 1350 nm": 4.6}, "mean_interband_ε2_from_800_to_2500_nm": 21}, "structure": {"cell": {"a": 4.626, "c": 7.368}, "sites": [["Yb", "2a", 0, 0, 0], ["Zn", "2b", "1/3", "2/3", 0.1885], ["Sn", "2b", "1/3", "2/3", 0.7751]], "relaxed_in": "r²SCAN", "starting_structure": "a measured one from the Crystallography Open Database"}, "ground_state": {"method": "r²SCAN", "program": "dft", "energy_above_hull_meV_per_atom": 0, "magnetic_order": "none"}, "notes_on_the_results": {"notes": ["The free electrons' plasma energy is 2.34 eV (2.6 across c and 1.6 along c). The plasmon is given for light polarised across c, where the crystal conducts best. That polarisation's ε₁ first rises through zero at 0.39 eV, but with an ε₂ of 47 that is too damped to count as a plasmon. The lowest zero that is sharp, or has little loss, is the plasmon at 13.52 eV.", "Up to 8 eV, the mean ε₂ of the transitions between bands has a local peak of 40 at 2.3 eV. For light polarised across c, the ε₂ of the transitions between bands is already over 1 at 0.3 eV, the lowest energy that is looked at, so no onset is given. A clear window, in which it stays under 1 just above the plasmon, is looked for only where the plasmon lies under 5 eV.", "At 633 nm, depending on the polarisation, it reflects 46% across c and 53% along c, a contrast of 7 points.", "Between 0.5 and 5 eV, a small sphere of it in water absorbs with its most prominent peak at 1.56 eV, where its cross-section for each volume is 5.3 μm² per μm³ and ε is 11 + 13i for the polarisation that absorbs most. By 5 eV that cross-section has risen further, to 75. The sphere's plasmon needs ε₁ near −3.5 and a small ε₂.", "From 3.31 eV to 3.63 eV, ε₁ is negative for one polarisation and positive for another, and that is the widest of several such stretches. But to count as hyperbolic it has to be larger in size than ε₂ in both, and no such range is 0.05 eV wide. Within that stretch it comes nearest at 3.48 eV, where ε is 0.90 + 15i across c and −6.9 + 10i along c.", "The remaining notes are on the crystal's structure and ground state.", "Learned potentials relaxed some other structures of this formula and put them higher, and DFT didn't calculate them, so one may still be lower.", "Spin–orbit coupling takes the ground state's density of states at the Fermi level from 0.30 to 2.35 per eV per atom. So large a change may come from a sharp peak, and is then unreliable."]}, "run_times": {"this_property": ["r²SCAN single point with independent-particle optics (6 atoms, 600 k-points, 49 empty bands): 24 min on 4 vCPUs (AMD EPYC)."]}}